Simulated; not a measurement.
{"formula": "Ba7Mn(BO3)6", "space_group": "R-3", "property": "effective masses", "method": {"name": "r²SCAN+U without spin–orbit coupling or phonons, as the bare bands' conductivity masses, averaged over each edge's carriers at 300 K", "program": "The DFT code and BoltzTraP2 26.3.1"}, "notes": ["A carrier's mass is the harmonic mean over directions.", "The distance to the next band is the least at one k-point, among the states within 0.1 eV of the edge.", "A density-of-states mass is that of one band with both spins which would hold as many carriers.", "The moments are held in their order, which a real crystal may have lost at 300 K. Another order, even of nearly the same energy, can halve or double a heavy mass.", "Values are capped at 50 mₑ. A heavier mass is only rough, and the interpolation's noise can make it far too light.", "These masses can depend strongly on the U, and with the same U two codes differed by a quarter in one of our tests. Real carriers in such a crystal may hop as small polarons, which are left out.", "Coordinates of k are in the reciprocal axes of the conventional cell.", "The remaining notes are on the crystal's structure and ground state.", "In our tests on oxides, the gap in r²SCAN with a U missed measured ones by 0.5 eV on average, and was about as often too wide as too narrow.", "r²SCAN+U can choose the wrong magnetic order, or give one to a crystal that really has none."], "caution": "Some of these results are doubtful; see the notes after them.", "values": {"electron_mass_mₑ": "over 50", "electron_masses_by_direction_mₑ": {"in the ab plane": "over 50", "along c": "over 50"}, "electron_density_of_states_mass_mₑ": 20, "effective_density_of_conduction_states_at_300_K_per_cm3": 2.3e+21, "conduction_bottom_at": "near k = (0.53, −0.47, 0.2)", "distance_to_the_next_conduction_band_of_its_spin_eV": 0.0, "distance_to_the_conduction_bottom_of_the_other_spin_eV": 1.19, "hole_mass_mₑ": 7.8, "hole_masses_by_direction_mₑ": {"in the ab plane": 9.2, "along c": 6.0}, "hole_density_of_states_mass_mₑ": 11, "effective_density_of_valence_states_at_300_K_per_cm3": 9.1e+20, "valence_top_at": "near k = (0.53, −0.47, 0.2)", "distance_to_the_next_valence_band_of_its_spin_eV": 0.0, "distance_to_the_valence_top_of_the_other_spin_eV": 0.02}, "structure": {"cell": {"a": 13.011, "c": 9.526}, "sites": [["Ba", "3a", 0, 0, 0], ["Ba", "18f", 0.0382, 0.4705, 0.2987], ["Mn", "3b", 0, 0, 0.5], ["B", "18f", 0.0584, 0.1866, 0.2556], ["O", "18f", 0.0106, 0.254, 0.2118], ["O", "18f", 0.0303, 0.1395, 0.3934], ["O", "18f", 0.034, 0.8637, 0.1759]], "relaxed_in": "r²SCAN+U (U = 1.7 eV on Mn)", "starting_structure": "a guess, made by putting other elements into another crystal's structure, and relaxing or resizing it with learned potentials"}, "ground_state": {"method": "r²SCAN+U", "program": "dft", "energy_above_hull_meV_per_atom": 3, "magnetic_order": "ferromagnetic", "kind_of_order_is_decided_in_this_method": false}, "notes_on_the_results": {"notes": ["Electrons, whose edge lies at a point near k = (0.53, −0.47, 0.2): 130 mₑ in the ab plane and 110 along c, with a harmonic mean of 120. Their density-of-states mass, that of one band with both spins which would hold as many carriers as all their valleys do, is 20.2 mₑ. At the edge's own wavevector, the next band of its spin lies 0.03 eV higher. Among the states within 0.1 eV of the edge, that vertical distance falls to zero. The other spin's edge lies about 1.19 eV higher.", "The remaining notes are on the crystal's structure and ground state.", "The magnetic order is undecided, since the lowest states are too close to rank with confidence. The spins lie 8.2 Å or more apart and hardly couple, so they would be paramagnetic at all but the lowest temperatures."], "on_the_method": {"known_error": "We have no test on magnets or on bands as narrow as its electrons' and holes', whose masses depend strongly on the functional and the U, and whose real carriers often hop as small polarons."}}, "run_times": {"this_property": ["r²SCAN+U single point with band energies, 6 runs (32 atoms, 100 k-points, spin-polarised): from 22 s (bands at 2 k-points) to 2.9 min (bands at 320 k-points) on 16 vCPUs (AMD EPYC), summing to 9.0 min.", "BoltzTraP2, band interpolation and Boltzmann transport (32 atoms, 14 bands, 298 irreducible k-points): 15 s on 4 vCPUs (Intel Xeon).", "Together these used 2.4 vCPU-hours."]}}